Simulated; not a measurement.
{"conductor": "MoP (WC type)", "boundary": "(33-62) twin boundary", "disorientation_deg": 70, "series": ["The resistance of grain boundaries in MoP (WC type): twins by 180° on planes through [1-100]", "The resistance of grain boundaries in MoP (WC type): twins by 180° about the boundary's normal", "The resistance of the (33-62) twin boundary in WC type conductors"], "method": "Landauer transmission at zero bias between two semi-infinite perfect crystals, from plane-wave PAW DFT in our DFT code, in r²SCAN, PBEsol and LAK (the meta-GGA of Lebeda, Aschebrock and Kümmel), all on one structure. The junction's potential comes from a slab of 188 atoms, with about 15 Å or more of each crystal, k-points that span 57 Å or more, Fermi–Dirac occupations at 300 K and no search for lower electronic states. Each crystal's potential comes from a bulk run of its own. The plane waves fade out smoothly around 450 eV in r²SCAN, 300 eV in PBEsol and 570 eV in LAK. The conductance per area, G, is averaged over the electrons' energies at 300 K, with the atoms at rest, and is summed over 441 inequivalent k-points in r²SCAN, which the program refined. With G₁ and G₂ the perfect crystals' ballistic conductances, the specific resistance is 1/G − (1/G₁ + 1/G₂)/2, a formula that takes the arriving electrons' directions to be randomised. 1 fΩ m² is 10⁻¹⁵ Ω m². In r²SCAN, PBEsol and LAK we left out the program's second self-consistent run, at 300 K and on refined k-points.", "structure_found_by": "The clean boundary is flat, ordered and at 0 K. 3,787 trials on interatomic potentials, ranked by the learned potential PET-MAD, proposed its forms, at the crystal's own composition. r²SCAN relaxed the best in a periodic bicrystal, whose boundaries are about 12 Å apart, and this is the lowest that ended soundly, or the simplest that ties with it. It was then set between two perfect crystals at r²SCAN's lattice, which were held at the offset of that bicrystal's grains, and r²SCAN relaxed the 19 Å between them again, in a slab with about 7 Å or more of each.", "tests": "On 15 ordered grain boundaries in 11 conductors, 25 Å of each crystal in the slab changed the resistance by at most 0.5%. Relaxing a region about 10 Å thicker around each of those boundaries changed its resistance by at most 2%. As a second code, SIESTA with TBtrans repeated 200 of our smaller ordered boundaries in PBEsol, on the same structures and by the same formula. Of those, 95 had a guest, and 183 were drawn at random. It gave no result on 2 more. Our DFT code's whole resistance differed from SIESTA's by a median 1.3%, and by at most 20%.", "lab_check": "We found no usable measurement of the resistance of a boundary or fault in such a compound. On elemental metals' clean boundaries this method missed its lab check, as in earlier studies, since real polycrystals resisted up to several times as much.", "results": {"r²SCAN": {"specific_resistance_fOhm_m2": 3.29, "conductance_per_fOhm_m2": 0.2043, "perfect_crystal's_ballistic_conductance_per_fOhm_m2": 0.624, "percent_of_channels_reflected": 67.3, "program's_estimate_of_the_k_sum's_error_in_the_conductance_percent": 0.8}, "PBEsol": {"specific_resistance_fOhm_m2": 3.13, "conductance_per_fOhm_m2": 0.2134, "perfect_crystal's_ballistic_conductance_per_fOhm_m2": 0.642, "percent_of_channels_reflected": 66.8, "program's_estimate_of_the_k_sum's_error_in_the_conductance_percent": 0.8}, "LAK": {"specific_resistance_fOhm_m2": 3.47, "conductance_per_fOhm_m2": 0.1956, "perfect_crystal's_ballistic_conductance_per_fOhm_m2": 0.608, "percent_of_channels_reflected": 67.8, "program's_estimate_of_the_k_sum's_error_in_the_conductance_percent": 0.7}}, "range_across_methods_as_percent_of_their_mean": 10.3, "resistivity_that_one_such_boundary_across_a_line_every_10_nm_would_add_uOhm_cm": {"r²SCAN": 32.9, "PBEsol": 31.3, "LAK": 34.7}, "copper_calculated_likewise": {"boundary": "Σ5 (210)[001] symmetric tilt boundary", "specific_resistance_fOhm_m2": {"r²SCAN": 0.142, "PBEsol": 0.14, "LAK": 0.146}, "this_boundary's_over_that": {"r²SCAN": 23, "PBEsol": 22, "LAK": 24}}, "the_boundary": {"about": "In r²SCAN, for the clean boundary in the periodic bicrystal. A bond joins unlike atoms within 3.07 Å. An atom is disturbed if its neighbours lie, as a root mean square, over a tenth of the shortest bond from their places in either grain.", "lattice_constants_A": [3.235, 3.235, 3.181], "energy_J_m2": 1.814, "excess_volume_A3_per_A2": 0.26, "repeat's_area_A2": 56.5, "the_boundary's_plane_is": "no mirror or glide plane", "disturbed_atoms_per_nm2": 42.5, "net_bonds_missing_per_nm2": 14.2, "shortest_distances_A": {"bicrystal": {"Mo–Mo": 2.79, "Mo–P": 2.32, "P–P": 2.57}, "bulk": {"Mo–Mo": 3.18, "Mo–P": 2.45, "P–P": 3.18}}}, "its_electrons": {"method": "r²SCAN", "percent_reflected_at_0.15_eV_below_the_Fermi_level_at_it_and_0.15_eV_above": [63, 68, 69], "least_and_most_Bader_charge_e": {"between_the_crystals": {"P": [-0.87, -0.7], "Mo": [0.71, 0.83]}, "in_the_lower_crystal": {"P": -0.81, "Mo": 0.81}}}, "structure": {"repeat_in_the_plane_A": [[5.6036, 0.0, 0.0], [0.0, 10.0774, 0.0]], "lower_crystal": {"fills_the_heights_below_A": 2.681, "vectors_A": [[5.6036, 0.0, 0.0], [0.0, 10.0774, 0.0], [-2.8018, 3.5322, 0.5107]], "atoms_A": [["Mo", 3.909, 3.506, 3.958], ["P", 2.975, 2.519, 6.0]]}, "atoms_between_A": [["P", 2.972, 1.48, 2.929], ["Mo", 3.908, 6.518, 2.936], ["P", 0.173, 5.014, 3.447], ["Mo", 1.105, 10.052, 3.45], ["P", 2.972, 8.54, 3.956], ["Mo", 3.911, 3.505, 3.951], ["P", 0.173, 2.002, 4.468], ["Mo", 1.107, 7.033, 4.466], ["P", 2.979, 5.526, 4.985], ["Mo", 3.907, 0.488, 4.961], ["P", 0.175, 9.059, 5.492], ["Mo", 1.105, 4.029, 5.493], ["P", 2.973, 2.529, 5.982], ["Mo", 3.907, 7.553, 6.002], ["Mo", 1.1, 1.019, 6.508], ["P", 0.185, 6.057, 6.537], ["P", 2.974, 9.577, 7.006], ["Mo", 3.917, 4.552, 7.033], ["Mo", 1.105, 8.082, 7.537], ["P", 0.17, 3.051, 7.545], ["Mo", 3.9, 1.531, 7.995], ["P", 2.986, 6.556, 8.064], ["P", 0.133, 0.02, 8.535], ["Mo", 1.117, 5.057, 8.615], ["Mo", 3.886, 8.582, 9.052], ["P", 2.974, 3.564, 9.066], ["Mo", 1.098, 2.028, 9.522], ["P", 0.207, 7.13, 9.599], ["P", 2.948, 0.53, 9.993], ["Mo", 3.985, 5.594, 10.088], ["Mo", 1.131, 9.102, 10.517], ["P", 0.165, 3.976, 10.701], ["Mo", 3.953, 2.525, 10.928], ["P", 2.943, 7.56, 11.142], ["P", 0.139, 0.946, 11.725], ["Mo", 2.038, 4.714, 11.886], ["Mo", 3.565, 9.753, 12.115], ["P", 5.464, 5.984, 12.276], ["P", 2.661, 2.522, 12.859], ["Mo", 1.651, 7.564, 13.074], ["P", 5.439, 9.014, 13.3], ["Mo", 4.473, 4.063, 13.485], ["Mo", 1.618, 0.555, 13.914], ["P", 2.656, 5.569, 14.008], ["P", 5.397, 2.091, 14.402], ["Mo", 4.506, 7.067, 14.48], ["P", 2.629, 8.602, 14.935], ["Mo", 1.718, 3.543, 14.949], ["Mo", 4.487, 0.018, 15.386], ["P", 5.471, 5.059, 15.466], ["P", 2.618, 1.517, 15.937], ["Mo", 1.704, 6.57, 16.006], ["P", 5.434, 8.09, 16.456], ["Mo", 4.499, 3.044, 16.465], ["Mo", 1.687, 9.591, 16.968], ["P", 2.63, 4.538, 16.996], ["P", 5.419, 1.018, 17.464], ["Mo", 4.503, 6.058, 17.493], ["P", 2.631, 7.568, 18.02], ["Mo", 1.697, 2.514, 17.999], ["P", 5.429, 4.021, 18.509], ["Mo", 4.499, 9.067, 18.508], ["P", 2.625, 0.488, 19.017], ["Mo", 1.697, 5.526, 19.04], ["P", 5.431, 7.041, 19.533], ["Mo", 4.497, 1.994, 19.535], ["P", 2.631, 3.501, 20.045], ["Mo", 1.693, 8.543, 20.05], ["P", 5.43, 10.052, 20.554], ["Mo", 4.499, 5.013, 20.552], ["P", 2.632, 6.519, 21.072], ["Mo", 1.696, 1.479, 21.065]], "upper_crystal": {"fills_the_heights_above_A": 21.32, "vectors_A": [[-5.6036, 0.0, 0.0], [0.0, -10.0774, 0.0], [2.8018, -3.5322, 0.5107]], "atoms_A": [["Mo", 1.695, 6.571, 15.958], ["P", 2.629, 7.558, 18.001]]}}, "run_times": ["r²SCAN relaxation between two leads, in our DFT code (128 atoms): 15 s on one H100.", "r²SCAN transmission in our DFT code (188 atoms): 180 s on one H100.", "PBEsol transmission in our DFT code (188 atoms): 151 s on one H100.", "LAK transmission in our DFT code (188 atoms): 282 s on one H100."]}